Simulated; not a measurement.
{"material": "amorphous SiO₂/largely crystalline HfO₂ with an oxide layer of 75% Ta and 25% Sr", "family": "dipole layers between amorphous silica and largely crystalline hafnia", "design": {"dopant": "Ta", "codopant": "Sr", "share": 25}, "added_cations_1e14_per_cm2": {"Sr": 1.81, "Ta": 5.44}, "method": "Learned potentials made this structure. NEP89 quenched the two films, and PET-MAD relaxed them, and then, with every mass set to 25 u, melted the middle of the stack at 5000 K, held it at 3200 K for 4.5 ps, cooled it to 1400 K in 9 ps and then to 100 K, and relaxed it. r²SCAN at 500 eV (PAW, Γ point, dipole correction) then relaxed it for up to 12 steps, towards 0.12 eV/Å. Atoms tagged 0 stayed where the potentials put them, and those tagged 2 moved as one body. The undoped stacks' and crystalline oxides' values were calculated beforehand in the DFT code, with the same PAW files. A threshold shift is the vacuum step of a blank, which is the same stack with a layer of HfO₂, less this stack's.", "check_against_measurements": "This method missed its check: for six elements, differences between mean shifts were 0.32 V off, where 0.25 was allowed and predicting no change gives 0.44. That supports a large change's direction, and not its size. The other quantities are unchecked. Measured with Sr alone, in other stacks: the most negative of five caps of unknown dose (Kirsch et al., Applied Physics Letters, 2008), whose shifts were 0.25 to 0.6 V in size (Sivasubramani et al., VLSI Symposium 2007).", "limits": "There is no silicon channel, gate metal or fixed charge, and the layer was put at the interface by hand. The potentials have no explicit long-range electrostatics. PET-MAD's energies favour large dipoles more than r²SCAN's do, so it probably exaggerates differences between layers. The slab's free faces can set its gap. The melt's height is fixed by an assumed volume for each oxide, which the added thickness mostly repeats.", "note": "This is one small glass. Its step scatters from glass to glass by 0.6 to 1.2 V, depending on the layer, so only the mean of many is a prediction. A state's shares are as the DFT code divides it among the atoms, and another division would give other shares.", "zero_of_the_shifts": "The blank only adds HfO₂ to HfO₂, which should shift nothing, yet its vacuum step lies 0.26 ± 0.05 V from that of the stack with no layer, for an unknown cause. So the zero of these shifts is unsure by about that much, and those from the blank were mostly more negative than the measured ones.", "threshold_shift_of_all_cells_V": {"mean": -0.465, "standard_error": 0.065, "cells": 127, "mean_from_the_stack_with_no_layer": -0.205}, "r2SCAN": {"vacuum_step_hafnia_less_silica_eV": -1.165, "slab_gap_eV": 3.558, "highest_filled_state_shares": {"O": 0.94, "Si": 0.04, "Hf": 0.01, "Ta": 0.0, "Sr": 0.01}, "lowest_empty_state_shares": {"O": 0.35, "Si": 0.0, "Hf": 0.17, "Ta": 0.47, "Sr": 0.0}, "threshold_shift_V": -0.495, "largest_force_left_eV_per_angstrom": 0.209, "dopants": {"Sr": {"effective_coordination_number": 3.93, "oxygen_bond_angstrom": 2.459, "share_of_its_oxygens_on_Si": 0.44, "share_of_its_oxygens_on_Hf": 0.56}, "Ta": {"effective_coordination_number": 4.97, "oxygen_bond_angstrom": 1.937, "share_of_its_oxygens_on_Si": 0.21, "share_of_its_oxygens_on_Hf": 0.76}}, "Si_O_Si_bridges": 40, "oxygens_on_one_Si": 16, "O_O_bonds": 0}, "structure_from_the_learned_potentials": {"cell_angstrom": [10.5, 10.5, 29.0], "elements": "O O O O O O Si O O O O Si O Si O O O O O O Si Si O O O Si O O Si Si O O Si O O O Si Si O O O Si O Si O Si O O O O O Si Si Si O O Si Si O Si O Si O Si O O O Si O O O Si O Hf Hf O O Hf O Hf Hf O O Hf O O Hf O O O O O Hf Hf Hf O O O O O O Hf O Hf O O O Hf O Hf O Hf Hf Hf O O Hf O O O O O O Hf O O O O O O O O Hf O O O Hf Hf O O Hf Hf O O O O O Ta O Ta Sr O Sr O O Ta Ta O O O O O Ta O O O O Ta O", "tags": "0111001010010010101010111001010000101100101101000110011100100100110111011222112211222222211111112221222212221112211111212111122211211221212221111111111111111111111111111", "positions_angstrom": [[5.513, 0.102, 5.344], [9.584, 0.837, 9.719], [10.282, 5.722, 12.03], [5.447, 5.998, 12.443], [1.048, 9.253, 6.107], [4.401, 6.578, 8.232], [4.348, 3.571, 9.468], [0.268, 1.223, 5.303], [6.022, 0.885, 12.487], [9.171, 1.807, 7.289], [7.974, 6.078, 5.174], [8.566, 9.544, 15.611], [6.774, 4.021, 6.153], [9.333, 6.546, 7.916], [8.981, 0.245, 12.21], [2.059, 8.61, 8.421], [9.768, 8.237, 11.356], [5.366, 3.629, 8.234], [9.376, 6.435, 9.53], [2.837, 3.448, 8.794], [5.13, 7.69, 9.146], [8.251, 4.642, 5.953], [4.946, 2.444, 10.489], [7.922, 6.388, 11.851], [3.728, 4.84, 18.203], [6.03, 10.327, 8.358], [4.247, 4.987, 6.19], [7.587, 2.214, 10.97], [10.263, 1.562, 8.441], [2.452, 8.299, 9.953], [8.074, 7.434, 7.361], [4.642, 2.486, 5.935], [9.298, 1.867, 5.669], [9.106, 3.44, 5.231], [3.722, 0.099, 12.005], [2.879, 0.58, 5.843], [6.153, 1.45, 10.974], [2.795, 5.404, 11.089], [4.71, 0.629, 7.817], [7.489, 8.835, 5.248], [6.273, 0.219, 9.893], [4.408, 0.924, 6.227], [2.164, 6.783, 10.491], [2.204, 0.343, 11.558], [7.22, 0.104, 7.304], [8.415, 1.774, 16.992], [5.75, 8.758, 8.121], [9.016, 5.047, 7.342], [2.831, 7.26, 6.287], [2.047, 1.601, 10.564], [9.966, 2.685, 11.722], [1.318, 0.357, 6.223], [1.547, 7.996, 7.013], [1.652, 3.022, 9.868], [4.174, 4.917, 10.411], [1.705, 4.223, 10.954], [7.268, 7.373, 5.928], [4.265, 6.544, 6.61], [6.208, 8.519, 12.358], [5.257, 3.793, 6.622], [1.049, 0.831, 7.76], [6.43, 7.043, 11.719], [5.643, 7.14, 5.968], [7.098, 10.354, 5.692], [9.976, 9.436, 14.797], [4.057, 8.454, 10.097], [0.276, 7.023, 7.296], [9.103, 1.498, 11.165], [6.242, 7.074, 10.112], [0.317, 2.985, 8.993], [8.124, 0.929, 5.031], [9.37, 6.733, 11.121], [2.493, 10.0, 20.286], [0.379, 2.028, 23.539], [0.379, 7.283, 23.537], [5.632, 3.181, 23.96], [2.142, 5.049, 20.177], [4.001, 8.509, 15.776], [9.133, 8.432, 23.962], [9.13, 9.868, 22.433], [0.05, 1.408, 19.878], [4.96, 10.291, 14.993], [2.124, 8.43, 23.963], [7.379, 7.284, 23.542], [7.379, 0.778, 21.952], [3.878, 0.778, 21.95], [2.129, 4.617, 22.44], [5.63, 8.432, 23.969], [9.13, 5.99, 23.91], [1.832, 3.425, 16.581], [5.653, 2.014, 20.05], [2.0, 2.166, 19.869], [7.41, 1.188, 19.734], [10.349, 9.468, 12.789], [7.429, 5.837, 19.774], [0.67, 10.212, 18.496], [7.383, 3.505, 22.146], [3.879, 6.03, 21.955], [0.382, 6.021, 21.957], [7.338, 9.61, 18.662], [0.381, 3.495, 22.148], [3.879, 7.28, 23.541], [5.626, 0.74, 23.907], [2.128, 9.865, 22.432], [3.614, 7.679, 18.959], [0.379, 8.745, 22.139], [2.132, 5.988, 23.912], [5.631, 4.621, 22.436], [0.402, 3.924, 18.547], [3.963, 1.058, 19.81], [0.911, 7.835, 19.355], [5.629, 9.869, 22.438], [9.133, 4.619, 22.439], [0.341, 7.575, 15.836], [5.39, 9.998, 20.282], [9.1, 4.848, 20.317], [0.103, 4.45, 16.412], [3.673, 2.119, 18.071], [2.127, 3.177, 23.968], [8.955, 7.274, 19.689], [3.88, 3.503, 22.151], [4.091, 6.518, 15.491], [5.903, 7.287, 19.788], [4.07, 5.926, 19.831], [4.495, 3.676, 14.448], [9.128, 0.738, 23.906], [3.88, 8.752, 22.152], [0.379, 0.771, 21.954], [7.415, 5.854, 17.792], [4.04, 9.98, 18.062], [7.378, 6.031, 21.958], [8.917, 2.321, 20.346], [9.446, 8.984, 18.889], [9.13, 3.18, 23.965], [5.627, 5.99, 23.91], [9.089, 3.074, 16.316], [7.38, 2.034, 23.535], [0.212, 5.805, 19.596], [7.378, 8.752, 22.151], [2.128, 0.736, 23.904], [3.878, 2.03, 23.536], [7.44, 6.755, 16.057], [1.465, 5.916, 15.388], [0.2, 6.226, 17.547], [1.72, 9.424, 10.85], [0.67, 7.559, 13.74], [9.155, 8.602, 16.891], [5.017, 9.812, 13.14], [1.266, 0.33, 12.849], [4.793, 5.42, 14.169], [5.04, 2.005, 16.149], [3.814, 8.456, 13.778], [8.558, 4.001, 12.997], [9.21, 10.246, 20.378], [2.84, 5.543, 12.764], [2.196, 9.04, 18.686], [2.4, 3.519, 18.375], [6.576, 5.469, 14.831], [6.976, 2.001, 17.708], [8.165, 0.579, 15.856], [2.096, 8.568, 16.608], [9.241, 1.085, 18.2], [1.027, 5.656, 13.529], [5.674, 8.09, 16.925], [5.692, 4.826, 20.308], [9.272, 6.226, 15.443], [7.458, 8.57, 15.011], [5.589, 8.814, 18.75], [0.159, 4.171, 14.234]]}, "structure_after_r2SCAN": {"cell_angstrom": [10.5, 10.5, 29.0], "elements": "O O O O O O Si O O O O Si O Si O O O O O O Si Si O O O Si O O Si Si O O Si O O O Si Si O O O Si O Si O Si O O O O O Si Si Si O O Si Si O Si O Si O Si O O O Si O O O Si O Hf Hf O O Hf O Hf Hf O O Hf O O Hf O O O O O Hf Hf Hf O O O O O O Hf O Hf O O O Hf O Hf O Hf Hf Hf O O Hf O O O O O O Hf O O O O O O O O Hf O O O Hf Hf O O Hf Hf O O O O O Ta O Ta Sr O Sr O O Ta Ta O O O O O Ta O O O O Ta O", "tags": "0111001010010010101010111001010000101100101101000110011100100100110111011222112211222222211111112221222212221112211111212111122211211221212221111111111111111111111111111", "positions_angstrom": [[5.513, 0.102, 5.344], [9.582, 0.881, 9.735], [10.33, 6.002, 11.963], [5.385, 6.167, 12.389], [1.048, 9.253, 6.107], [4.401, 6.578, 8.232], [4.333, 3.617, 9.466], [0.268, 1.223, 5.303], [6.062, 1.039, 12.463], [9.171, 1.807, 7.289], [7.974, 6.078, 5.174], [8.27, 10.228, 15.281], [6.774, 4.021, 6.153], [9.333, 6.546, 7.916], [8.875, 0.474, 12.178], [2.059, 8.61, 8.421], [9.624, 8.453, 11.19], [5.366, 3.629, 8.234], [9.364, 6.46, 9.517], [2.837, 3.448, 8.794], [5.136, 7.685, 9.137], [8.251, 4.642, 5.953], [4.908, 2.486, 10.488], [7.922, 6.488, 11.836], [3.379, 5.618, 18.104], [6.03, 10.327, 8.358], [4.247, 4.987, 6.19], [7.544, 2.348, 10.814], [10.263, 1.562, 8.441], [2.46, 8.314, 9.948], [8.074, 7.434, 7.361], [4.642, 2.486, 5.935], [9.298, 1.867, 5.669], [9.106, 3.44, 5.231], [3.817, 0.018, 12.042], [2.879, 0.58, 5.843], [6.15, 1.527, 10.912], [2.739, 5.445, 11.094], [4.71, 0.629, 7.817], [7.489, 8.835, 5.248], [6.27, 0.259, 9.883], [4.408, 0.924, 6.227], [2.118, 6.801, 10.435], [2.328, 0.365, 11.567], [7.22, 0.104, 7.304], [8.05, 2.414, 16.782], [5.75, 8.758, 8.121], [9.016, 5.047, 7.342], [2.831, 7.26, 6.287], [2.128, 1.604, 10.551], [9.894, 2.871, 11.655], [1.318, 0.357, 6.223], [1.547, 7.996, 7.013], [1.671, 3.023, 9.88], [4.129, 4.953, 10.424], [1.7, 4.224, 10.971], [7.268, 7.373, 5.928], [4.265, 6.544, 6.61], [6.291, 8.66, 12.168], [5.257, 3.793, 6.622], [1.049, 0.831, 7.76], [6.422, 7.137, 11.661], [5.643, 7.14, 5.968], [7.098, 10.354, 5.692], [9.68, 9.853, 14.54], [4.063, 8.439, 10.094], [0.276, 7.023, 7.296], [9.046, 1.673, 11.098], [6.276, 7.05, 10.048], [0.34, 2.975, 8.996], [8.124, 0.929, 5.031], [9.321, 6.912, 11.06], [2.166, 10.756, 20.114], [0.043, 2.855, 23.383], [0.044, 8.11, 23.381], [5.296, 4.008, 23.804], [1.797, 5.861, 20.048], [3.715, 8.785, 15.713], [8.797, 9.26, 23.806], [8.794, 10.695, 22.277], [-0.314, 2.233, 19.688], [4.511, 10.58, 14.887], [1.789, 9.257, 23.807], [7.043, 8.111, 23.386], [7.043, 1.606, 21.796], [3.543, 1.606, 21.794], [1.794, 5.444, 22.284], [5.294, 9.259, 23.814], [8.794, 6.817, 23.754], [1.447, 4.092, 16.525], [5.323, 2.828, 19.878], [1.678, 2.941, 19.764], [7.024, 1.919, 19.566], [10.304, 9.703, 12.579], [7.101, 6.666, 19.647], [0.379, 11.014, 18.234], [7.047, 4.332, 21.99], [3.544, 6.857, 21.799], [0.047, 6.848, 21.802], [7.008, 10.347, 18.471], [0.045, 4.323, 21.992], [3.543, 8.108, 23.386], [5.291, 1.568, 23.751], [1.793, 10.693, 22.276], [3.338, 8.466, 18.682], [0.044, 9.572, 21.983], [1.796, 6.815, 23.756], [5.295, 5.448, 22.28], [0.037, 4.623, 18.49], [3.635, 1.856, 19.677], [0.599, 8.638, 19.184], [5.293, 10.696, 22.282], [8.797, 5.446, 22.283], [0.042, 8.178, 15.703], [5.135, 10.824, 20.131], [8.758, 5.668, 20.179], [-0.295, 5.113, 16.39], [3.348, 2.912, 17.957], [1.792, 4.005, 23.812], [8.631, 8.11, 19.501], [3.544, 4.331, 21.995], [3.694, 6.798, 15.616], [5.56, 8.108, 19.674], [3.738, 6.74, 19.676], [4.492, 4.189, 14.447], [8.793, 1.565, 23.75], [3.545, 9.579, 21.997], [0.043, 1.598, 21.798], [7.142, 6.57, 17.676], [3.737, 10.798, 17.946], [7.043, 6.858, 21.802], [8.527, 3.104, 20.098], [9.102, 9.821, 18.653], [8.794, 4.007, 23.809], [5.292, 6.817, 23.754], [8.666, 3.782, 16.194], [7.044, 2.862, 23.379], [-0.128, 6.621, 19.49], [7.043, 9.579, 21.995], [1.792, 1.563, 23.748], [3.543, 2.858, 23.38], [7.185, 7.528, 16.007], [1.124, 6.478, 15.404], [-0.178, 6.943, 17.464], [1.754, 9.452, 10.872], [0.573, 7.994, 13.617], [8.704, 9.295, 16.64], [5.233, 9.934, 13.209], [1.307, 0.47, 12.793], [4.583, 5.959, 14.166], [4.55, 2.344, 15.991], [4.179, 8.354, 13.771], [8.487, 4.168, 12.942], [8.904, 11.027, 20.197], [2.722, 5.753, 12.759], [1.861, 9.833, 18.492], [2.069, 4.285, 18.281], [6.312, 6.266, 14.844], [6.573, 2.507, 17.443], [8.022, 1.295, 15.541], [1.783, 9.183, 16.443], [8.882, 1.749, 18.005], [0.923, 6.059, 13.534], [5.423, 8.712, 16.823], [5.354, 5.655, 20.154], [8.975, 6.898, 15.323], [7.009, 9.419, 14.689], [5.248, 9.606, 18.602], [-0.063, 4.662, 14.246]]}, "run_times": ["melt and quench of 2 cells with the learned potential PET-MAD, 64 runs (169 atoms): 2,132 to 3,980 s each on 4 vCPUs (AMD EPYC, Intel Xeon).", "r²SCAN relaxation, 128 runs (169 atoms): 130 to 752 s each on 16 vCPUs (AMD EPYC, Intel Xeon).", "HSE06 single point, 4 runs (169 atoms): 419 to 652 s each on 16 vCPUs (AMD EPYC)."]}